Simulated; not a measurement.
{"formula": "Sc4MgCu2Au", "space_group": "R-3m", "property": "relaxed structure and formation energy", "method": {"name": "r²SCAN", "program": "our DFT code", "known_error": "On alloys and other crystals with few anions or none in our tests, it missed measured formation enthalpies by 0.05 eV per atom and volumes by 1.5% on average. Its competing phases and elements may have used any of our builds. Put on one zero, their energies agreed within 0.13 meV per atom in nine of ten, but about one magnetic run in fifty ended in another state."}, "notes": ["A learned potential took the relaxation's first steps, and DFT finished it. No distortion of lower symmetry was looked for, except any that an order of spins or orbitals brings, so the crystal may be unstable against one.", "The values with spin–orbit coupling rest on a further run, with no atom moved. All the others leave it out. In our tests on six compounds, our DFT code and VASP differed by 0.01 eV per atom on average in the coupling's effect on the formation energy.", "The hull is built from a list of measured and predicted phases of these elements, in the same method. Most of those were relaxed by a learned potential and then loosely by DFT, which in a few left the potential's cell as it was.", "In our tests the cohesive energies of 22 transition metals missed by 0.4 eV per atom on average, and a compound carries its elements' errors in proportion.", "The states at the Fermi level are averaged over about 0.1 eV.", "A label such as Sc1 counts that element's sites, in the structure's order.", "The formation energy is relative to hcp Sc (ferromagnetic in r²SCAN, unlike the real metal; the moments lower that metal by about 40 meV per Sc atom), hcp Mg, fcc Cu and fcc Au.", "Our list of phases has no other structure of this formula, so none was compared."], "values": {"formation_energy_eV_per_atom": -0.334, "energy_above_hull_meV_per_atom": 74, "cohesive_energy_eV_per_atom": 3.96, "band_gap_eV": 0.0, "states_at_fermi_level_per_eV_per_atom": 0.82, "unenhanced_sommerfeld_coefficient_mJ_per_K2_per_mol_of_atoms": 1.92, "density_g_per_cm3": 5.76, "volume_Å3_per_atom": 19.02, "magnetic_order": "none", "formation_energy_with_spin_orbit_eV_per_atom": -0.348, "band_gap_with_spin_orbit_eV": 0.0, "states_at_fermi_level_with_spin_orbit_per_eV_per_atom": 0.82, "dimensions_of_bonding": 3, "is_polar": false, "nearest_neighbours_Å": {"Sc–Cu": 2.79, "Sc–Au": 2.81, "Sc–Mg": 2.95}, "neighbours": {"Sc1": "3 Au at 2.88 Å, 1 Mg at 3.02 Å, 4 Cu (3 at 3.05 and 1 at 3.14 Å) and 6 Sc (3 at 3.27 and 3 at 3.33 Å)", "Sc2": "4 Cu at 2.79 Å, 1 Au at 2.81 Å, 3 Mg at 2.95 Å and 6 Sc (3 at 3.33 and 3 at 3.53 Å)", "Mg": "8 Sc (6 at 2.95 and 2 at 3.02 Å) and 6 Cu at 3.21 Å", "Cu": "8 Sc (4 at 2.79, 3 at 3.05 and 1 at 3.14 Å) and 3 Mg at 3.21 Å", "Au": "8 Sc (2 at 2.81 and 6 at 2.88 Å) [cube]"}, "shortest_distances_of_other_pairs_Å": {"Cu–Au": 3.54}, "lowest_mixture_of_other_formulas": [{"formula": "Sc2MgCu2", "space_group": "P4/mbm", "share_of_atoms": 0.625, "formation_energy_eV_per_atom": -0.224, "structure_is_by_analogy": true}, {"formula": "Sc2Au", "space_group": "Pnma", "share_of_atoms": 0.375, "formation_energy_eV_per_atom": -0.715, "structure_is_from": "the Materials Project"}], "energy_above_that_mixture_meV_per_atom": 74}, "structure": {"cell": {"a": 4.735, "c": 23.517}, "sites": [["Sc", "6c", 0, 0, 0.1285], ["Sc", "6c", 0, 0, 0.3807], ["Mg", "3a", 0, 0, 0], ["Cu", "6c", 0, 0, 0.2622], ["Au", "3b", 0, 0, 0.5]], "relaxed_in": "r²SCAN", "before_relaxation": {"source": "a calculated one from the Alexandria database", "space_group": "R-3m", "cell": {"a": 4.758, "c": 23.674}, "sites": [["Sc", "6c", 0, 0, 0.1278], ["Sc", "6c", 0, 0, 0.3801], ["Mg", "3a", 0, 0, 0], ["Cu", "6c", 0, 0, 0.2622], ["Au", "3b", 0, 0, 0.5]]}}, "notes_on_the_results": {"notes": ["No lower state came from starting with parallel or opposed spins."]}, "run_times": {"relaxation_and_ground_state": ["The learned potential PET-MAD, first guess at the structure, which DFT may not use (8 atoms): 12 s on 4 vCPUs (Intel Xeon).", "Our DFT code, r²SCAN single point, 12 runs (8 atoms): from 9 s (256 k-points, light settings) to 24 s (256 k-points, spin-polarised, light settings) on 4 vCPUs (AMD EPYC), summing to 3.2 min.", "Our DFT code, r²SCAN single point, 4 runs (16 atoms, 128 k-points, spin-polarised, light settings): 9 to 14 s each on 16 vCPUs, summing to 46 s.", "Our DFT code, r²SCAN relaxation (8 atoms, 256 k-points, 4 steps): 15 s on 4 vCPUs (AMD EPYC).", "Our DFT code, r²SCAN single point with band energies (8 atoms, 338 k-points, bands at 154 k-points): 6 s on 16 vCPUs (AMD EPYC).", "Our DFT code, r²SCAN single point with density of states (8 atoms, 108 k-points, 864-point k-mesh for the density of states): 9 s on 4 vCPUs (AMD EPYC).", "Our DFT code, r²SCAN+SOC single point with density of states (8 atoms, 108 k-points, 864-point k-mesh for the density of states): 16 s on 16 vCPUs (AMD EPYC).", "Together these used 33 vCPU-minutes."]}}